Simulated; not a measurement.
{"formula": "NaBr", "space_group": "Fm-3m", "property": "the thermal expansion, the Grüneisen parameter, and the volume and bulk modulus when warm", "method": {"name": "quasi-harmonic phonons, starting from the crystal as relaxed in r²SCAN+rVV10", "program": "The DFT code; the learned potential PET-OMAD; the learned potential PET-MAD; the learned potential PET-OMat", "settings": {"functional": "r2SCAN", "axes": false}, "run_in": "r²SCAN+rVV10", "by_quantity": ["bulk modulus: r²SCAN+rVV10, Reuss's bound at 300 K", "Grüneisen parameter, linear thermal expansion: r²SCAN+rVV10, quasi-harmonic to first order, at 300 K", "heat capacity: r²SCAN+rVV10, quasi-harmonic to first order, at constant pressure, with the electrons' part, if any, at 300 K"], "in_general": "Phonons at a few wavevectors are calculated with the crystal pulled and pushed, after relaxing it in the chosen functional. Grüneisen's relation gives the expansion, at the volume of 0 K. Further anharmonicity and magnetic disorder are left out. For 50 simple crystals at 300 K, PBEsol and r²SCAN were typically 5–10% off measurement, and one time in ten a quarter off (Adachi, 2009; Corruccini and Gniewek, 1961; others). The DFT code gives the forces and stresses. Our own scripts take the compliance and the phonons by finite differences, and sum over the modes. Learned potentials, on structures that they relaxed, usually guide the choice of wavevectors and swelling.", "caveats": ["Learned potentials only chose its wavevectors and screened its stability.", "Here the full approximation takes each frequency as a straight line in the strain. In our test on seven cubic crystals, a fifth to a third of its rise over the first-order value came from that simplification.", "This first-order formula was chosen here over the full quasi-harmonic one because it matched measured expansions better, and this crystal may have been among those compared."]}, "caution": "Some of these results are doubtful; see the notes after them.", "structure": {"cell": {"a": 5.897}, "sites": [["Na", "4a", 0, 0, 0], ["Br", "4b", 0.5, 0.5, 0.5]], "relaxed_in": "r²SCAN+rVV10", "starting_structure": "a measured one from the Crystallography Open Database"}, "values": {"mean_linear_thermal_expansion_at_300_K_by_r²SCAN+rVV10_in_10⁻⁶/K": 35.4, "mean_linear_thermal_expansion_from_300_to_1000_K_by_r²SCAN+rVV10_in_10⁻⁶/K": null, "mean_Grüneisen_parameter_at_300_K_by_r²SCAN+rVV10": 1.6, "thermal_pressure_coefficient_at_300_K_by_r²SCAN+rVV10_in_MPa/K": 2.48, "Reuss_bulk_modulus_at_300_K_by_r²SCAN+rVV10_in_GPa": "21.1 (and 24.3 at 0 K without vibrations)", "heat_capacity_at_constant_pressure_at_300_K_by_r²SCAN+rVV10_in_J/(K·mol_of_atoms)": 25.5, "volume_at_300_K_with_vibrations_by_r²SCAN+rVV10_in_Å³_per_atom": "26.52 (and 25.63 without them)", "mean_linear_thermal_expansion_at_300_K_in_the_full_quasi-harmonic_approximation_by_r²SCAN+rVV10_in_10⁻⁶/K": null, "share_of_the_positive_part_of_the_expansion_at_300_K_that_modes_with_a_negative_Grüneisen_parameter_cancel_by_r²SCAN+rVV10_in_%": 0}, "notes_on_the_results": {"notes": ["Thermal expansion, quasi-harmonic to first order, in the DFT code with r²SCAN+rVV10. The phonons are frozen waves at 5 special wavevectors, in supercells of up to 8 atoms, with the crystal pulled and pushed by up to 0.8%. The wavevectors were chosen by the learned potentials PET-OMAD and PET-MAD, which give 42.3 and 30.7 × 10⁻⁶/K for the mean coefficient, on structures that the potentials relaxed and DFT didn't. In our tests such a set typically missed a denser one's mean coefficient by 1%, and one time in ten by 4%.", "At 300 K the mean linear coefficient is 35.4 × 10⁻⁶/K. The mean coefficient is 27.7 at 100 K, 34.0 at 200 K, 36.0 at 400 K and 36.2 at 500 K. By 700 K its mean length has changed by over 1.7%, beyond which this first-order theory isn't trusted. At face value, and if the crystal stays solid, it gives 36.4 at 700 K, 36.5 at 1000 K, 36.6 at 1300 K and an average of 36.3 from 300 to 1000 K, which isn't counted as a result. The modes and the stiffness are kept as at 0 K, so a real crystal's coefficient usually rises further when hot.", "At 300 K the coefficient is the mean Grüneisen parameter, 1.60, times the heat capacity, 1.55 J/(K cm³), over three times the bulk modulus, 23.3 GPa by Reuss's bound, all at the volume that zero-point motion gives at 0 K. The first two multiply to the thermal pressure coefficient, by which the pressure rises at fixed volume: 2.48 MPa/K. The full quasi-harmonic approximation, which lets the crystal soften as it swells, gives 45.1 × 10⁻⁶/K, which differs by over 15%, and so isn't counted as a result. In our test on alkali halides it was, in PBEsol, 30 to 60% above measurement, and in r²SCAN 10 to 25%, while the first-order value was within 10% in both. Here the full approximation takes each frequency as a straight line in the strain. In our test on seven cubic crystals, a fifth to a third of its rise over the first-order value came from that simplification.", "The lower half of the modes, at 77 cm⁻¹ on average and with 88% of their kinetic energy on Br, have a Grüneisen parameter of 1.15, and add 13.0 × 10⁻⁶/K to the mean coefficient. For the upper half (157 cm⁻¹, 88% on Na) those are 2.06 and 22.5. In our test, a finer set of wavevectors typically moved such a parameter by under 0.1, but by up to 0.4, and a frequency by up to 6%. No mode at these wavevectors has a negative Grüneisen parameter.", "Zero-point motion changes the static crystal's volume by +0.99%, and warming to 300 K by a further +2.43%, which makes 26.52 Å³ per atom. That takes the bulk modulus from the static crystal's 24.3 GPa to 21.1. The heat capacity at 300 K is 24.2 J/(K·mol of atoms) at constant volume, and 25.5 at constant pressure.", "The calculated modes' frequencies follow, in cm⁻¹ at the volume of 0 K, with each one's Grüneisen parameter under an even pressure in brackets. At q = (1/4, 1/4, 1/4), which stands for 12.5% of the zone: 2 × 52 (2.07), 76 (1.43), 2 × 141 (2.33), 208 (1.15). At q = (1/2, 0, 0), which stands for 12.5% of the zone: 2 × 44 (0.10), 95 (2.09), 2 × 149 (2.43), 175 (1.21). At q = (3/4, 1/4, 1/4), which stands for 37.5% of the zone: 68 (1.19), 84 (1.22), 95 (0.87), 144 (2.38), 149 (2.36), 173 (1.65). At q = (1/2, 1/2, 0), which stands for 25.0% of the zone: 66 (0.04), 78 (2.22), 103 (1.69), 133 (2.20), 153 (2.39), 182 (1.26). At W, which stands for 12.5% of the zone: 2 × 79 (0.09), 90 (1.83), 149 (1.81), 2 × 157 (2.42). Here q is in the reciprocal axes of the conventional cell.", "In DFT the crystal is stable at the wavevectors that were calculated, near the volume that zero-point motion gives it, and hasn't been tested elsewhere. It is stable throughout the zone in the learned potentials PET-OMAD, PET-MAD and PET-OMat, on structures that the potentials relaxed and DFT didn't. Left out are defects, melting and other changes of phase, and any anharmonicity beyond the modes' shift with strain."], "on_the_method": {"caveats": ["The wavevectors were chosen by the learned potentials PET-OMAD and PET-MAD, which give 42.3 and 30.7 × 10⁻⁶/K for the mean coefficient, on structures that the potentials relaxed and DFT didn't. In our tests such a set typically missed a denser one's mean coefficient by 1%, and one time in ten by 4%.", "The full quasi-harmonic approximation, which lets the crystal soften as it swells and here, as a simplification, takes each frequency as a straight line in the strain, gives 45.1 × 10⁻⁶/K, which differs by over 15%, and so isn't counted as a result. In our test on alkali halides it was, in PBEsol, 30 to 60% above measurement, and in r²SCAN 10 to 25%, while the first-order value was within 10% in both.", "For the upper half (157 cm⁻¹, 88% on Na) those are 2.06 and 22.5. In our test, a finer set of wavevectors typically moved such a parameter by under 0.1, but by up to 0.4, and a frequency by up to 6%."]}}, "run_times": {"this_calculation": ["The learned potential PET-OMAD, relaxation, and quasi-harmonic phonons in supercells (2-atom unit cell): 27 s on 4 vCPUs (AMD EPYC).", "The learned potential PET-MAD, relaxation, and quasi-harmonic phonons in supercells (2-atom unit cell): 32 s on 4 vCPUs (AMD EPYC).", "The learned potential PET-OMat, relaxation, and quasi-harmonic phonons in supercells (2-atom unit cell): 26 s on 4 vCPUs (AMD EPYC).", "r²SCAN+rVV10 single point, 18 runs: from 4 s (2 atoms, 432 k-points) to 1.9 min (8 atoms, 60 k-points) on 4 vCPUs (Intel Xeon), summing to 18 min.", "Together these used 76 vCPU-minutes."]}}